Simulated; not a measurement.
{"formula": "Cr(Se2O5)(HSeO3)", "space_group": "P2_1/c", "property": "effective masses", "method": {"name": "r²SCAN+U without spin–orbit coupling or phonons, as the bare bands' conductivity masses, averaged over each edge's carriers at 300 K", "program": "The DFT code and BoltzTraP2 26.3.1"}, "notes": ["A carrier's mass is the harmonic mean over directions.", "The distance to the next band is the least at one k-point, among the states within 0.1 eV of the edge.", "The moments are held in their order, which a real crystal may have lost at 300 K. Another order, even of nearly the same energy, can halve or double a heavy mass.", "Values are capped at 50 mₑ. A heavier mass is only rough, and the interpolation's noise can make it far too light.", "These masses can depend strongly on the U, and with the same U two codes differed by a quarter in one of our tests. Real carriers in such a crystal may hop as small polarons, which are left out.", "Coordinates of k are in the reciprocal axes of the conventional cell.", "The remaining notes are on the crystal's structure and ground state.", "In our tests on oxides, the gap in r²SCAN with a U missed measured ones by 0.5 eV on average, and was about as often too wide as too narrow.", "r²SCAN+U can choose the wrong magnetic order, or give one to a crystal that really has none."], "caution": "Some of these results are doubtful; see the notes after them.", "values": {"electron_mass_mₑ": 5.0, "electron_masses_by_direction_mₑ": {"at 2° from the normal to the bc plane": 2.0, "at 2° from c": 10, "along b": "over 50"}, "electron_density_of_states_mass_mₑ": 5.6, "effective_density_of_conduction_states_at_300_K_per_cm3": 3.4e+20, "conduction_bottom_at": "Γ", "distance_to_the_next_conduction_band_of_its_spin_eV": 0.1, "hole_mass_mₑ": 14, "hole_masses_by_direction_mₑ": {"normal to the bc plane": 5.2, "along c": "over 50", "along b": "over 50"}, "hole_density_of_states_mass_mₑ": 12, "effective_density_of_valence_states_at_300_K_per_cm3": 1e+21, "valence_top_at": "zone-boundary point k = (0.5, 0, 0)", "distance_to_the_next_valence_band_of_its_spin_eV": 0.0}, "structure": {"cell": {"a": 7.41, "b": 12.703, "c": 10.429, "beta": 133.66}, "sites": [["Cr", "4e", 0.127, 0.1785, 0.4477], ["H", "4e", 0.4214, 0.1176, 0.0772], ["Se", "4e", 0.0056, 0.6334, 0.4214], ["Se", "4e", 0.2955, 0.0088, 0.7301], ["Se", "4e", 0.3466, 0.6991, 0.9408], ["O", "4e", 0.0896, 0.7055, 0.7237], ["O", "4e", 0.1067, 0.0963, 0.2768], ["O", "4e", 0.154, 0.6034, 0.1094], ["O", "4e", 0.1585, 0.2431, 0.1283], ["O", "4e", 0.3069, 0.6869, 0.5231], ["O", "4e", 0.3602, 0.0689, 0.6223], ["O", "4e", 0.4015, 0.0437, 0.0984], ["O", "4e", 0.4261, 0.2421, 0.0344]], "relaxed_in": "r²SCAN+U (U = 1 eV on Cr)", "starting_structure": "a calculated one from the Materials Project"}, "ground_state": {"method": "r²SCAN+U", "program": "dft", "energy_above_hull_meV_per_atom": 0, "magnetic_order": "antiferromagnetic", "kind_of_order_is_decided_in_this_method": false}, "notes_on_the_results": {"notes": ["Electrons, whose edge lies at Γ: 2.01 mₑ at 2° from the normal to the bc plane, 10.0 at 2° from c and 220 along b, with a harmonic mean of 4.99. Their density-of-states mass, with all bands and valleys, is 5.63 mₑ. At the edge's own wavevector, the next band of its spin lies 0.24 eV higher. Among the states within 0.1 eV of the edge, that vertical distance falls to about 0.10 eV.", "Holes, whose edge lies at the zone-boundary point k = (0.5, 0, 0): 5.22 mₑ normal to the bc plane, 61 along c and 3100 along b, with a harmonic mean of 14.4. Their density-of-states mass, with all bands and valleys, is 11.9 mₑ. At the edge's own wavevector, the next band of its spin lies 0.13 eV lower. Among the states within 0.1 eV of the edge, that vertical distance falls to zero.", "The remaining notes are on the crystal's structure and ground state.", "The magnetic order is undecided, since the lowest states are too close to rank with confidence.", "The gap depends on the order: in r²SCAN+U and on the same k-points, another state, with a net moment of 3.0 μB per formula unit, has a gap that is 0.15 eV narrower."], "on_the_method": {"known_error": "We have no test on magnets or on bands as narrow as its electrons' and holes', whose masses depend strongly on the functional and the U, and whose real carriers often hop as small polarons."}}, "run_times": {"this_property": ["r²SCAN+U single point with band energies, 8 runs (52 atoms, 60 k-points, spin-polarised): from 67 s (bands at 2 k-points) to 5.8 min (bands at 256 k-points) on 16 vCPUs (AMD EPYC), summing to 33 min.", "BoltzTraP2, band interpolation and Boltzmann transport (52 atoms, 24 bands, 442 irreducible k-points): 5 s on 4 vCPUs (Intel Xeon).", "Together these used 8.8 vCPU-hours."]}}